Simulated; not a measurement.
{"series": "Guests making the same hops into vacancies of amorphous Ti₄₇N₃₃O₂₀, in which only the guest changes", "guest": "Pt", "host": "amorphous Ti₄₇N₃₃O₂₀", "what": "One Pt atom on a site of Ti, hopping into a vacancy of that site's element beside it. A real glass needn't diffuse by vacancies, which can close up, above all when it's warm.", "method": "Plane-wave PAW DFT in our DFT code, in neutral cells at the host's own lattice, with a Gaussian smearing of 0.1 eV and no vibrational terms. r²SCAN relaxed the atoms to about 0.025 eV/Å, and ran climbing-image elastic bands to 0.06, at the one k-point (¼, ¼, ¼) and without the program's default test that a top has only one unstable direction. Its energies are single points with a search for lower electronic states, on a shifted 2×2×2 mesh, with a smooth cutoff centred on 570 eV, and are extrapolated to no smearing. PBEsol and RPBE have the same structures, scaled to the host's volume in that functional, with no relaxation or search of their own, so a very low barrier can come out negative. They start from r²SCAN's state, or for a foreign guest from V to Ni afresh, with a moment on it.", "search": "The learned potential PET-MAD-S 1.6 tried 24 random vacancies, each with up to three of its nearest like atoms. 20 stayed open at both ends of a hop with a barrier, and each took its easiest such hop. r²SCAN ran 12 of them for the host's own atom, and these are among those that it confirmed. So they aren't a fair sample of all its sites, and probably favour that atom over a guest. A guest starts from that atom's band. The potential also relaxed three bowed paths for it, and r²SCAN ran the lowest that went another way, if that was about as low. Other neighbours' hops, and the vacancy's way back round the guest, weren't tried.", "definitions": "The substitution energy is that of exchanging a host atom for the guest, with both elements as reservoirs. It and the binding count from any lower state to which the host relaxed once its atom was put back (host_settled_by_eV). A vacancy's formation energy is against its own element too. The binding is positive where the guest makes the vacancy cheaper to form. The barrier is the path's top over its start. The activation over the host's own atom is the guest's barrier, less that atom's on the same hop and less the binding. An element's reference is its crystal, relaxed in each functional: face-centred cubic Pt; hexagonal close-packed Ti. A rate is (kT/h) exp(−barrier/kT), with that prefactor assumed, for a guest that is already at the start. It ignores the hop back, and so is no rate of diffusion. Neighbours lie within 0.45 Å of the sum of the two covalent radii. Charges and volumes are Bader's, and are null where the program warned of unstable basins at or beside the guest, and for Be, whose charges proved erratic. Moments are Hirshfeld's, and in a host that is otherwise no magnet a small one on the cell alone may be an artefact. atoms_near lists those within 3.6 Å of the guest, by their x, y and z from it in Å. band is at the one k-point, and gives each image's distance of the guest from its start in Å, and its energy in eV. Of the other bands, an unfinished one was usually stopped as too high, so its top is no saddle, and one to no well ends under 0.05 eV below its top. band's_warnings are the program's own codes. estimated_change_at_a_relaxed_volume_eV comes from the pressures and the bulk modulus, and isn't included in any value.", "lab_check": "This sort of host hasn't been checked. In metallic glasses, changes between guests in the main method's mean activation over the host's own atom missed those in measured activation energies of diffusion by 105% of their size.", "known_errors": "Sites differ, and one guest's barriers in one host scatter by a median 60% of their mean. A missed path leaves a barrier too high. Twice as many bowed paths from another seed moved 48 barriers by a mean of 0.000 eV (0.0% of their mean size). Going from the one k-point to the mesh moved 1309 barriers of voids and vacancies by a mean of 0.05 eV (5% of their mean size), and a 3×3×3 mesh then moved 16 voids' barriers by a mean of 0.02 eV (1% of their mean size). VASP's r²SCAN, on the same structures, differed from 23 barriers by a mean of 0.005 eV (0.5% of their mean size). The test of a top's order left 13 voids' barriers unchanged, 12 of them in metallic glasses. Three more, in trial cells of nitrides, gave no comparison, as the repeat found a lower start. No larger cell was tried.", "the_host": {"cells": "3 periodic cells with no surface, chosen from four or five for a low energy and no strong Bragg peak, though so small a cell can be partly ordered or demixed. Learned potentials quenched them from the melt (NEP89, under 1 GPa, at about 400 K/ps; PET-MAD-S 1.6 at about 700 K/ps), with springs to keep hot anions from pairing. The learned PET-MAD-S 1.6 annealed each briefly and kept whichever of 400 or more local disturbances, swaps of unlike atoms among them, lowered it, and r²SCAN relaxed it to about zero stress. Such a glass can still settle further, and a deposited film can be more porous, less pure or crystalline.", "atoms_in_a_cell": {"N": 40, "O": 24, "Ti": 56}, "in_r²SCAN_without_spin": {"density_g_cm3": 4.66, "one_cell's_rough_bulk_modulus_GPa": 180, "states_at_the_Fermi_level_per_eV_and_atom": 0.39, "mean_Bader_charges_e": {"N": -1.72, "O": -1.32, "Ti": 1.79}}}, "over_the_hops": {"on_Ti_sites": {"substitution_energy_eV": {"count": 4, "mean": {"r²SCAN": 3.65, "PBEsol": 3.88, "RPBE": 3.3}, "r²SCAN's_range": [3.49, 3.93], "r²SCAN's_standard_error": 0.1, "methods'_agreement_beyond_0.05_eV": {"on_each_member's_sign": {"agree": 4, "disagree": 0}, "on_each_pair's_order": {"agree": 3, "disagree": 0, "too_close_to_tell": 3}}}, "binding_to_the_vacancy_eV": null, "barrier_eV": {"count": 1, "mean": {"r²SCAN": 0.64, "PBEsol": 0.4, "RPBE": 0.54}, "methods'_agreement_beyond_0.05_eV": {"on_each_member's_sign": {"agree": 1, "disagree": 0}}}, "activation_over_the_host's_own_atom_eV": null}}, "hops": [{"hop": 1, "cell": 1, "between_sites_of": "Ti", "no_barrier": "The guest hardly rests at its start, as its path rises by under 0.05 eV, on the band or in the single points.", "no_binding": "The pair falls from its start with hardly any barrier, so that is no resting place.", "substitution_energy_eV": {"r²SCAN": 3.93, "PBEsol": 4.27, "RPBE": 3.4}, "barrier_of_the_host's_own_atom_eV": {"r²SCAN": 1.15, "PBEsol": 1.36, "RPBE": 1.15}, "vacancy's_formation_energy_with_no_guest_eV": {"r²SCAN": 2.46, "PBEsol": 2.42, "RPBE": 1.74}, "in_r²SCAN": {"with_no_vacancy": {"distance_from_the_site_Å": 1.0, "neighbours": {"N": {"count": 2, "shortest_Å": 1.94, "mean_Å": 1.98}, "Ti": {"count": 8, "shortest_Å": 2.41, "mean_Å": 2.88}}, "charge_e": -0.54, "volume_Å³": 20.5, "moment_μB": 0.0, "cell's_moment_μB": 0.4}, "at_the_start": {"neighbours": {"N": {"count": 3, "shortest_Å": 2.04, "mean_Å": 2.08}, "O": {"count": 1, "shortest_Å": 2.13, "mean_Å": 2.13}, "Ti": {"count": 6, "shortest_Å": 2.51, "mean_Å": 2.88}}, "charge_e": 0.4, "volume_Å³": 17.0, "moment_μB": 0.1, "cell's_moment_μB": 0.7, "atoms_near": "N -0.10 -2.04 -0.04; N -1.38 0.22 1.54; N 1.25 -0.57 -1.62; O 0.49 2.06 -0.23; Ti -0.27 1.51 -1.99; O 2.05 -1.26 1.20; Ti -0.57 -1.62 -2.16; Ti -1.97 -1.87 0.66; Ti -2.74 0.57 -0.70; Ti 2.00 -2.20 -0.73; Ti 0.79 -2.61 1.76; N -2.01 2.41 -1.33; Ti -1.09 -1.02 3.10; N -0.49 0.11 -3.54; O 3.02 1.74 0.83; Ti -0.67 1.76 3.06"}}}, {"hop": 2, "cell": 1, "between_sites_of": "Ti", "left_the_site": "With no vacancy beside it, the guest slid 1.0 Å off the site.", "no_binding": "The guest's places with and without the vacancy are 1.1 Å apart, so the difference between two sites might count as binding.", "doubts": ["Some of these results are doubtful; see the notes after them."], "barrier_eV": {"r²SCAN": 0.64, "PBEsol": 0.4, "RPBE": 0.54}, "end_over_start_eV": {"r²SCAN": 0.59, "PBEsol": 0.35, "RPBE": 0.55}, "substitution_energy_eV": {"r²SCAN": 3.49, "PBEsol": 3.71, "RPBE": 3.24}, "barrier_of_the_host's_own_atom_eV": {"r²SCAN": 0.71, "PBEsol": 0.8, "RPBE": 0.75}, "vacancy's_formation_energy_with_no_guest_eV": {"r²SCAN": 2.74, "PBEsol": 3.13, "RPBE": 2.19}, "log10_of_the_hop's_rate_per_s": {"100 °C": {"r²SCAN": 4.3, "PBEsol": 7.5, "RPBE": 5.5, "spread": 3.2}, "400 °C": {"r²SCAN": 8.4, "PBEsol": 10.2, "RPBE": 9.1, "spread": 1.8}}, "in_r²SCAN": {"with_no_vacancy": {"distance_from_the_site_Å": 1.0, "neighbours": {"N": {"count": 2, "shortest_Å": 2.17, "mean_Å": 2.26}, "Ti": {"count": 8, "shortest_Å": 2.54, "mean_Å": 2.79}}, "charge_e": -0.62, "volume_Å³": 19.3, "moment_μB": 0.0, "cell's_moment_μB": 0.1}, "at_the_start": {"neighbours": {"N": {"count": 3, "shortest_Å": 2.05, "mean_Å": 2.14}, "Ti": {"count": 7, "shortest_Å": 2.54, "mean_Å": 2.88}}, "charge_e": -0.03, "volume_Å³": 18.7, "moment_μB": 0.0, "atoms_near": "N -0.08 -1.96 -0.59; N -0.12 2.10 0.38; N 2.00 0.03 -1.01; Ti -1.49 1.66 -1.22; Ti 1.47 1.93 -1.07; Ti -2.07 -1.63 -0.58; N 1.93 0.15 2.06; N -2.26 -0.17 -1.82; Ti 0.14 -0.06 2.92; Ti 2.01 -2.02 -0.71; N -1.81 0.03 2.41; Ti -1.55 1.91 1.90; N 0.20 -2.10 2.46; O -0.14 2.14 -2.43; Ti 3.26 0.12 0.47; O -3.07 1.59 0.22; Ti 1.47 2.57 1.91; Ti -0.09 -3.44 0.85"}, "at_the_top": {"neighbours": {"N": {"count": 3, "shortest_Å": 2.04, "mean_Å": 2.06}, "O": {"count": 1, "shortest_Å": 2.29, "mean_Å": 2.29}, "Ti": {"count": 6, "shortest_Å": 2.64, "mean_Å": 2.91}}, "charge_e": 0.47, "volume_Å³": 18.4, "moment_μB": 0.0, "cell's_moment_μB": 0.6, "atoms_near": "N 0.00 -1.86 0.83; N 1.95 0.22 0.57; N -2.07 -0.06 -0.29; O -0.05 2.12 -0.88; N 0.34 -1.58 -2.07; Ti -1.40 2.19 0.49; Ti -1.97 -1.58 0.92; Ti 1.51 2.16 0.53; Ti 2.09 -1.92 0.74; Ti -0.13 -3.05 -0.83; N -0.10 2.50 1.94; Ti 2.26 -1.63 -1.89"}, "moving_most_across_the_top": "O, 2.3 Å from the guest", "at_the_end": {"neighbours": {"N": {"count": 3, "shortest_Å": 2.02, "mean_Å": 2.06}, "O": {"count": 1, "shortest_Å": 2.09, "mean_Å": 2.09}, "Ti": {"count": 6, "shortest_Å": 2.69, "mean_Å": 2.93}}, "charge_e": 0.61, "volume_Å³": 17.7, "moment_μB": 0.0, "cell's_moment_μB": 0.5}, "jump_Å": 1.51, "neighbours_left_behind": 4, "other_atoms_that_moved_over_1_Å": [], "band": [[0.0, 0.0], [0.1, 0.07], [0.3, 0.55], [0.7, 0.18], [1.2, -0.29], [1.4, -0.34], [1.4, -0.08], [1.5, 0.62], [1.5, 0.55]], "band's_warnings": ["neb_end_point"], "moved_with_spin": false, "rise_in_the_cell's_pressure_from_start_to_top_GPa": 0.02, "estimated_change_at_a_relaxed_volume_eV": {"barrier": 0.0}}, "notes_on_the_results": {"doubts": ["The motion across the top is chiefly that of other atoms, so the barrier of the hopping atom's own step may differ.", "Between its ends the band dips 0.3 eV below both, so the barrier isn't that of leaving the lowest state on the way."]}}, {"hop": 3, "cell": 2, "between_sites_of": "Ti", "no_barrier": "The guest hardly rests at its start, as its path rises by under 0.05 eV, on the band or in the single points.", "no_binding": "The pair falls from its start with hardly any barrier, so that is no resting place.", "substitution_energy_eV": {"r²SCAN": 3.67, "PBEsol": 3.76, "RPBE": 3.3}, "barrier_of_the_host's_own_atom_eV": {"r²SCAN": 0.88, "PBEsol": 0.92, "RPBE": 0.84}, "vacancy's_formation_energy_with_no_guest_eV": {"r²SCAN": 2.26, "PBEsol": 2.71, "RPBE": 1.71}, "in_r²SCAN": {"with_no_vacancy": {"distance_from_the_site_Å": 0.9, "neighbours": {"N": {"count": 3, "shortest_Å": 2.08, "mean_Å": 2.15}, "Ti": {"count": 9, "shortest_Å": 2.56, "mean_Å": 2.92}}, "charge_e": -0.3, "volume_Å³": 18.8, "moment_μB": 0.0}, "at_the_start": {"neighbours": {"N": {"count": 4, "shortest_Å": 2.02, "mean_Å": 2.1}, "Ti": {"count": 7, "shortest_Å": 2.71, "mean_Å": 3.01}}, "charge_e": 0.39, "volume_Å³": 17.9, "moment_μB": 0.0, "atoms_near": "N 0.80 0.91 -1.61; N 1.81 -0.97 -0.16; N -0.47 -1.16 1.65; N -2.23 0.30 0.07; Ti -1.89 0.14 1.94; Ti 1.23 -2.16 1.30; O -1.20 -2.43 -1.00; Ti -0.05 2.79 -0.83; Ti 1.70 -0.92 -2.22; Ti -0.58 0.94 -2.98; Ti -2.80 -1.42 -0.88; N 1.54 1.51 2.45; Ti 0.71 -0.12 3.19; N -2.02 -0.34 -2.63; Ti -0.21 2.58 2.26; Ti -2.93 1.22 -1.63; N -1.52 2.45 -2.12; O 1.90 3.00 -0.45; O -1.27 3.27 0.72"}}}, {"hop": 4, "cell": 3, "between_sites_of": "Ti", "no_barrier": "From both sites the guest relaxed to within 1 Å of one place, so it makes no hop between them.", "no_binding": "The guest's places with and without the vacancy are 1.5 Å apart, so the difference between two sites might count as binding.", "substitution_energy_eV": {"r²SCAN": 3.52, "PBEsol": 3.78, "RPBE": 3.27}, "barrier_of_the_host's_own_atom_eV": {"r²SCAN": 0.95, "PBEsol": 1.1, "RPBE": 1.05}, "vacancy's_formation_energy_with_no_guest_eV": {"r²SCAN": 1.98, "PBEsol": 2.32, "RPBE": 1.37}, "in_r²SCAN": {"with_no_vacancy": {"distance_from_the_site_Å": 0.7, "neighbours": {"N": {"count": 3, "shortest_Å": 2.03, "mean_Å": 2.13}, "Ti": {"count": 9, "shortest_Å": 2.5, "mean_Å": 2.81}}, "charge_e": -0.49, "volume_Å³": 18.1, "moment_μB": 0.0, "cell's_moment_μB": 0.0}, "at_the_start": {"neighbours": {"N": {"count": 3, "shortest_Å": 1.97, "mean_Å": 2.08}, "Ti": {"count": 7, "shortest_Å": 2.59, "mean_Å": 2.9}}, "charge_e": 0.08, "volume_Å³": 19.5, "moment_μB": 0.0, "cell's_moment_μB": 0.4, "atoms_near": "N -1.87 0.16 -0.61; N 2.05 0.27 -0.06; N 0.46 -1.63 1.42; Ti -1.24 1.92 -1.22; Ti -2.06 -1.81 -0.21; Ti 2.23 -1.56 0.49; N 0.40 2.85 -0.39; Ti -2.60 0.72 1.27; Ti -0.37 2.54 1.56; O -0.93 -2.32 -1.75; Ti 2.12 2.21 0.17; N -1.09 1.01 2.73; N 1.49 1.84 2.07; Ti -1.02 -1.10 2.78; O -0.61 1.28 -2.94; O -2.08 2.49 0.54; N -2.60 -1.32 1.69; O 1.70 -1.35 -2.73"}}}], "run_times": ["r²SCAN relaxations and elastic bands in our DFT code, for a hop into a vacancy, 4 runs (119 atoms): 23 to 35 s each on one H200.", "searches for lower electronic states, and single points in r²SCAN, PBEsol and RPBE, in our DFT code, 7 runs (119 to 120 atoms): 1,524 to 12,709 s each on 16 vCPUs (AMD EPYC, Intel Xeon).", "a search for paths on the learned potential PET-MAD-S 1.6, 4 runs (119 atoms): 64 to 733 s each on 4 vCPUs (AMD EPYC, Intel Xeon).", "r²SCAN relaxations and elastic bands in our DFT code, for a hop into a vacancy, 4 runs (119 atoms): 26 to 66 s each on one H100.", "searches for lower electronic states, and single points in r²SCAN, PBEsol and RPBE, in our DFT code, 8 runs (119 to 120 atoms): 38 to 193 s each on one H100.", "r²SCAN relaxations in our DFT code, of a guest on the host's site, 4 runs (120 atoms): 185 to 294 s each on 8 vCPUs (AMD EPYC, Intel Xeon).", "r²SCAN relaxation of an element's crystal in our DFT code, 2 runs (1 to 2 atoms): 10 to 26 s each on 8 vCPUs (AMD EPYC).", "PBEsol relaxation of an element's crystal in our DFT code, 2 runs (1 to 2 atoms): 7 to 22 s each on 8 vCPUs (AMD EPYC).", "RPBE relaxation of an element's crystal in our DFT code, 2 runs (1 to 2 atoms): 7 to 21 s each on 8 vCPUs (AMD EPYC)."]}